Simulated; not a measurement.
{"formula": "La4PtAsS2", "space_group": "P2/m", "property": "orbital make-up of the electronic states", "method": {"name": "r²SCAN+rVV10, with Löwdin's projections of the states", "program": "our DFT code", "known_error": "In our tests on 61 crystals, our DFT code and VASP agreed within 0.05 eV on a centre and 1 point on a share nine times in ten, but another choice of orbitals often changes a share by 10 to 60% of itself, and typically moves a centre by 0.1 eV, or by 0.3 for an early metal's d and 0.7 for a metal's p."}, "notes": ["Our DFT code projects the states on free atoms' orbitals, made orthogonal by Löwdin's method, and our own script averages over energy, so counts and shares are approximate.", "A shell's centre is the mean energy of the middle 80% of its filled states, over all its element's atoms, and its marks are the means around their 10% and 90% points. Its count includes its share of the bonds, so a formally empty shell has one too.", "Energies are from the Fermi level, and states are counted down to −12 eV, or −17 for La 5d, As 4s, As 4p and S 3p. A shell may have gaps between its marks, so its centre is a mean and needn't be a level. Weight in a distant band can pull a mark far out, and the centre too.", "Densities of states are of both spins, and are converged to about 5%, except beside narrow peaks and in dips. Those at the Fermi level are averaged over about 0.1 eV, so beside a steep edge they take in its tail.", "The rest of the states lies in shells that aren't named, such as most elements' outer s, or in no orbital, as between the atoms. Most metals' empty p shells aren't projected on, so their neighbours' counts and shares take in part of that weight.", "The d shell of La is wide enough to take in part of the neighbours' states, so its weight in the filled states and at the Fermi level can be too high.", "The f shell of La is empty in the free atom, so its count is mixed in from other states, and its weight in the filled states and at the Fermi level depends much on the projection.", "These states are calculated without spin–orbit coupling, which would split Pt 5d."], "values": {"filled_shells": {"La 5d": {"electrons_per_atom": 2.0, "centre_eV": -2.85, "lower_mark_eV": null, "upper_mark_eV": -0.2}, "La 4f": {"electrons_per_atom": 0.2, "centre_eV": -2.62, "lower_mark_eV": -4.4, "upper_mark_eV": -0.2}, "Pt 5d": {"electrons_per_atom": 8.9, "centre_eV": -3.52, "lower_mark_eV": -4.0, "upper_mark_eV": -3.1}, "As 4s": {"electrons_per_atom": 1.4, "centre_eV": -10.35, "lower_mark_eV": -10.4, "upper_mark_eV": -10.2}, "As 4p": {"electrons_per_atom": 3.7, "centre_eV": -2.33, "lower_mark_eV": -3.3, "upper_mark_eV": -2.0}, "S 3p": {"electrons_per_atom": 4.5, "centre_eV": -4.32, "lower_mark_eV": -4.9, "upper_mark_eV": -3.1}}, "states_at_the_fermi_level_per_eV_per_atom": 0.64, "mean_states_per_eV_per_atom_in_ranges_from_the_fermi_level": {"−1.5 to 0 eV": 0.25, "−0.3 to 0 eV": 0.76, "0 to 0.3 eV": 0.65, "0 to 1.5 eV": 0.75}, "shares_at_the_fermi_level_percent": {"La 5d": 75, "La 4f": 6, "Pt 5d": 3, "As 4p": 2, "S 3p": 2, "the rest": 12}, "states_at_the_fermi_level_per_eV_per_atom_of_its_element": {"La 5d": 0.96, "La 4f": 0.082, "Pt 5d": 0.14, "As 4s": 0.002, "As 4p": 0.088, "S 3p": 0.043}}, "structure": {"cell": {"a": 7.37, "b": 4.204, "c": 7.384, "beta": 109.36}, "sites": [["La", "2m", 0.2556, 0, 0.7506], ["La", "2n", 0.2482, 0.5, 0.2456], ["Pt", "1a", 0, 0, 0], ["As", "1f", 0, 0.5, 0.5], ["S", "1e", 0.5, 0.5, 0], ["S", "1g", 0.5, 0, 0.5]], "relaxed_in": "r²SCAN+rVV10", "starting_structure": "a calculated one from the Alexandria database"}, "ground_state": {"method": "r²SCAN+rVV10", "program": "our DFT code", "energy_above_hull_meV_per_atom": 81, "magnetic_order": "none"}, "notes_on_the_results": {"notes": ["Part of La 5d lies far down, among the s bands, which pull its lower mark down to −7.4 eV, so that isn't given as a value.", "Within 1.5 eV of the Fermi level the density of states, per eV and atom and averaged over about 0.1 eV, is highest (1.15) at the upper end of that range. Unaveraged, it is under 0.002, as in a gap or a very light band, from about −1.57 to −0.77 eV."]}, "run_times": {"this_property": ["Our DFT code, r²SCAN+rVV10 single point with density of states (8 atoms, 225 k-points, 1,600-point k-mesh for the density of states): 37 s on 16 vCPUs (AMD EPYC)."]}}